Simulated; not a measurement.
{"formula": "BiSc3(BO3)4", "space_group": "R32", "property": "relaxed structure and formation energy", "method": {"name": "r²SCAN", "program": "dft", "known_error": "On oxides and halides in our tests, it missed measured formation enthalpies by 0.07 eV per atom and volumes by 1% on average. Its competing phases and elements may have used any of our builds. Put on one zero, their energies agreed within 0.13 meV per atom in nine of ten, but about one magnetic run in fifty ended in another state."}, "notes": ["The values with spin–orbit coupling rest on a further run, with no atom moved. All the others leave it out. In our tests on four compounds of Pb, formation energies lay 0.12 eV per atom below measured enthalpies on average without the coupling, and 0.03 below with it.", "The hull is built from a list of measured and predicted phases of these elements, in the same method. Most of those were relaxed by a learned potential and then loosely by DFT, which in a few left the potential's cell as it was.", "In our tests the cohesive energies of 22 transition metals missed by 0.4 eV per atom on average, and a compound carries its elements' errors in proportion.", "Without spin–orbit coupling, which lowers free atoms of Tl, Pb, Bi and Po, the cohesive energy is too high.", "A label such as B1 counts that element's sites, in the structure's order.", "Our list of phases has no other structure of this formula, so none was compared.", "With spin–orbit coupling a gap in r²SCAN is usually too narrow, so it needn't be nearer the real one than the gap without."], "caution": "Some of these results are doubtful; see the notes after them.", "values": {"formation_energy_eV_per_atom": -2.95, "energy_above_hull_meV_per_atom": 0, "cohesive_energy_eV_per_atom": 6.61, "band_gap_eV": 4.32, "gap_is_direct": false, "least_direct_gap_eV": 4.45, "density_g_per_cm3": 4.37, "volume_Å3_per_atom": 10.99, "magnetic_order": "none", "formation_energy_with_spin_orbit_eV_per_atom": -2.924, "band_gap_with_spin_orbit_eV": 3.28, "least_direct_gap_with_spin_orbit_eV": 3.31, "dimensions_of_bonding": 3, "is_polar": false, "nearest_neighbours_Å": {"B–O": 1.37, "Sc–O": 2.08, "Bi–O": 2.44}, "neighbours": {"Bi": "6 O at 2.44 Å [distorted BiO₆ trigonal prism]", "Sc": "6 O (2 at 2.08 and 4 at 2.12 Å) [ScO₆ octahedron, angles 77 to 101°]", "B1 and B2": "3 O at 1.37 to 1.38 Å", "O1 and O2": "1 B at 1.37 to 1.38 Å and 2 Sc at 2.12 Å", "O3": "1 B at 1.38 Å, 1 Sc at 2.08 Å (B–O–Sc 132°) and 1 Bi at 2.44 Å"}, "shortest_distances_of_other_pairs_Å": {"Sc–Sc": 3.32, "Bi–Sc": 3.9}, "lowest_mixture_of_other_formulas": [{"formula": "ScBO3", "space_group": "R-3c", "share_of_atoms": 0.75, "formation_energy_eV_per_atom": -3.273, "structure_is_from": "the Materials Project"}, {"formula": "Bi3B5O12", "space_group": "Pnma", "share_of_atoms": 0.143, "formation_energy_eV_per_atom": -2.15, "structure_is_from": "the Materials Project"}, {"formula": "Bi4O3(BO3)2", "space_group": "P2_1/c", "share_of_atoms": 0.107, "formation_energy_eV_per_atom": -1.764, "structure_is_from": "the Materials Project"}], "energy_above_that_mixture_meV_per_atom": 0}, "structure": {"cell": {"a": 9.813, "c": 7.91}, "sites": [["Bi", "3a", 0, 0, 0], ["Sc", "9d", 0.5478, 0, 0], ["B", "3b", 0, 0, 0.5], ["B", "9e", 0.4525, 0, 0.5], ["O", "9e", 0.5921, 0, 0.5], ["O", "9e", 0.8597, 0, 0.5], ["O", "18f", 0.019, 0.2108, 0.179]], "relaxed_in": "r²SCAN", "before_relaxation": {"source": "a calculated one from the Alexandria database", "space_group": "R32", "cell": {"a": 9.885, "c": 7.998}, "sites": [["Bi", "3a", 0, 0, 0], ["Sc", "9d", 0.5476, 0, 0], ["B", "3b", 0, 0, 0.5], ["B", "9e", 0.453, 0, 0.5], ["O", "9e", 0.5926, 0, 0.5], ["O", "9e", 0.8597, 0, 0.5], ["O", "18f", 0.0186, 0.2104, 0.179]]}}, "notes_on_the_results": {"notes": ["A learned potential took the relaxation's first steps, and DFT finished it. Its relaxation looked for no distortion of lower symmetry, except any that an order of spins or orbitals brings. A separate calculation of its harmonic phonons, in the same method, gave an imaginary mode. That may mean that the crystal would distort at 0 K. These values are for the structure as given.", "Through its 6 O, Bi shares corners with 6 Sc and 6 B. Through its 6 O, Sc shares edges with 2 Sc, and corners with 2 Bi and 6 B. Through its 3 O, B1 shares corners with 6 Sc. Through its 3 O, B2 shares corners with 2 Bi and 4 Sc.", "The formation energy is relative to rhombohedral Bi, hcp Sc (ferromagnetic in r²SCAN, unlike the real metal; the moments lower that metal by about 40 meV per Sc atom), α-rhombohedral B and O₂ molecules.", "The relaxed crystal is itself among the listed phases, one from Alexandria.", "No moments survive from a start with parallel spins.", "The band gap is indirect, from the zone-boundary point k = (0, 1, 0.5) to the zone-boundary point k = (0.5, 0.5, 0). The least direct gap lies at a point near k = (0, 1, 0.11). Here k is in the reciprocal axes of the conventional cell.", "Without spin–orbit coupling, a wide gap in r²SCAN of an oxide of Bi is typically within about 10% of the measured edge of absorption."]}, "run_times": {"relaxation_and_ground_state": ["The learned potential PET-MAD, first guess at the structure, which DFT may not use (20 atoms): 12 s on 4 vCPUs (AMD EPYC).", "r²SCAN single point, 3 runs (20 atoms): from 9 s (28 k-points) to 22 s (176 k-points) on 4 vCPUs (AMD EPYC), summing to 49 s.", "r²SCAN relaxation (20 atoms, 54 k-points, 5 steps): 20 s on 4 vCPUs (AMD EPYC).", "r²SCAN single point with band energies (20 atoms, 54 k-points, bands at 57 k-points): 10 s on 16 vCPUs (AMD EPYC).", "r²SCAN single point with band energies (20 atoms, 54 k-points, bands at 33 k-points): 21 s on 4 vCPUs (AMD EPYC).", "r²SCAN+SOC single point with band energies, 2 runs (20 atoms, 28 k-points): 14 s (bands at 10 k-points) and 19 s (with a search for the band edges over many further k-points) on 16 vCPUs (AMD EPYC).", "Together these used 18 vCPU-minutes."]}}